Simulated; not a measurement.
{"formula": "Nb2RhSi2", "space_group": "P4/mbm", "property": "relaxed structure and formation energy", "method": {"name": "r²SCAN", "program": "dft", "known_error": "On alloys and other crystals with few anions or none in our tests, it missed measured formation enthalpies by 0.05 eV per atom and volumes by 1.5% on average. Its competing phases and elements may have used any of our builds. Put on one zero, their energies agreed within 0.13 meV per atom in nine of ten, but about one magnetic run in fifty ended in another state."}, "notes": ["A learned potential took the relaxation's first steps, and DFT finished it. No distortion of lower symmetry was looked for, except any that an order of spins or orbitals brings, so the crystal may be unstable against one.", "The hull is built from a list of measured and predicted phases of these elements, in the same method. Most of those were relaxed by a learned potential and then loosely by DFT, which in a few left the potential's cell as it was.", "In our tests the cohesive energies of 22 transition metals missed by 0.4 eV per atom on average, and a compound carries its elements' errors in proportion.", "The states at the Fermi level are averaged over about 0.1 eV.", "The formation energy is relative to bcc Nb, fcc Rh and diamond Si.", "Our list of phases has no other structure of this formula, so none was compared."], "structure": {"cell": {"a": 6.279, "c": 3.782}, "sites": [["Nb", "4g", 0.1703, 0.6703, 0], ["Rh", "2b", 0, 0, 0.5], ["Si", "4h", 0.3671, 0.8671, 0.5]], "relaxed_in": "r²SCAN", "before_relaxation": {"source": "a calculated one from the Alexandria database", "space_group": "P4/mbm", "cell": {"a": 6.323, "c": 3.802}, "sites": [["Nb", "4g", 0.1702, 0.6702, 0], ["Rh", "2b", 0, 0, 0.5], ["Si", "4h", 0.367, 0.867, 0.5]]}}, "values": {"formation_energy_eV_per_atom": -0.727, "energy_above_hull_meV_per_atom": 94, "cohesive_energy_eV_per_atom": 6.25, "band_gap_eV": 0.0, "states_at_fermi_level_per_eV_per_atom": 0.61, "unenhanced_sommerfeld_coefficient_mJ_per_K2_per_mol_of_atoms": 1.43, "density_g_per_cm3": 7.68, "volume_Å3_per_atom": 14.91, "magnetic_order": "none", "dimensions_of_bonding": 3, "is_polar": false, "nearest_neighbours_Å": {"Si–Si": 2.36, "Rh–Si": 2.45, "Nb–Si": 2.57}, "neighbours": {"Nb": "6 Si (2 at 2.57 and 4 at 2.69 Å), 4 Rh at 3.00 Å and 5 Nb (1 at 3.02 and 4 at 3.30 Å)", "Rh": "4 Si at 2.45 Å and 8 Nb at 3.00 Å [cuboctahedron]", "Si": "1 Si at 2.36 Å, 2 Rh at 2.45 Å and 6 Nb (2 at 2.57 and 4 at 2.69 Å)"}, "shortest_distances_of_other_pairs_Å": {"Rh–Rh": 3.78}, "lowest_mixture_of_other_formulas": [{"formula": "NbRhSi", "space_group": "Pnma", "share_of_atoms": 0.6, "formation_energy_eV_per_atom": -0.934, "structure_is_from": "the Materials Project"}, {"formula": "Nb5Si3", "space_group": "I4/mcm", "share_of_atoms": 0.229, "formation_energy_eV_per_atom": -0.738, "structure_is_from": "the Materials Project"}, {"formula": "NbSi2", "space_group": "P6_422", "share_of_atoms": 0.171, "formation_energy_eV_per_atom": -0.535, "structure_is_from": "the Materials Project"}], "energy_above_that_mixture_meV_per_atom": 94}, "notes_on_the_results": {"notes": ["No lower state came from starting with parallel or opposed spins."]}, "run_times": {"relaxation_and_ground_state": ["The learned potential PET-MAD, first guess at the structure, which DFT may not use (10 atoms): 12 s on 4 vCPUs (AMD EPYC).", "r²SCAN single point, 10 runs: from 8 s (10 atoms, 216 k-points, light settings) to 53 s (20 atoms, 108 k-points, spin-polarised, light settings) on 4 vCPUs (Intel Xeon), summing to 5.0 min.", "r²SCAN single point (20 atoms, 108 k-points, spin-polarised, light settings): 14 s on 16 vCPUs (Intel Xeon).", "r²SCAN relaxation (10 atoms, 250 k-points, 7 steps): 24 s on 4 vCPUs (Intel Xeon).", "r²SCAN single point with band energies (10 atoms, 300 k-points, bands at 163 k-points): 8 s on 16 vCPUs (Intel Xeon).", "Together these used 28 vCPU-minutes."]}}